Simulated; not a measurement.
{"formula": "RbPdH2F8", "space_group": "P-1", "property": "relaxed structure and formation energy", "method": {"name": "r²SCAN", "program": "dft", "known_error": "On layered and molecular crystals in our tests, it missed measured formation enthalpies by 0.09 eV per atom on average, and without dispersion forces made volumes 4% too large. Its competing phases and elements may have used any of our builds. Put on one zero, their energies agreed within 0.13 meV per atom in nine of ten, but about one magnetic run in fifty ended in another state."}, "notes": ["The hull is built from a list of measured and predicted phases of these elements, in the same method. Most of those were relaxed by a learned potential and then loosely by DFT, which in a few left the potential's cell as it was.", "In our tests the cohesive energies of 22 transition metals missed by 0.4 eV per atom on average, and a compound carries its elements' errors in proportion.", "A label such as F1 counts that element's sites, in the structure's order.", "The formation energy is relative to bcc Rb, fcc Pd (ferromagnetic in r²SCAN, unlike the real metal; the moments lower that metal by about 10 meV per Pd atom), H₂ molecules and F₂ molecules.", "Our list of phases has no other structure of this formula, so none was compared.", "r²SCAN can choose the wrong magnetic order, or give one to a crystal that really has none."], "caution": "Some of these results are doubtful; see the notes after them.", "structure": {"cell": {"a": 4.836, "b": 5.056, "c": 7.913, "alpha": 94.02, "beta": 99.7, "gamma": 112.72}, "sites": [["Rb", "1a", 0, 0, 0], ["Pd", "1b", 0, 0, 0.5], ["H", "2i", 0.3038, 0.5219, 0.7956], ["F", "2i", 0.228, 0.2381, 0.3591], ["F", "2i", 0.2166, 0.7683, 0.4876], ["F", "2i", 0.2849, 0.2309, 0.7066], ["F", "2i", 0.3264, 0.6668, 0.8877]], "relaxed_in": "r²SCAN", "before_relaxation": {"source": "a calculated one from the Alexandria database", "space_group": "P-1", "cell": {"a": 4.922, "b": 5.005, "c": 8.016, "alpha": 91.58, "beta": 102.12, "gamma": 111.44}, "sites": [["Rb", "1a", 0, 0, 0], ["Pd", "1b", 0, 0, 0.5], ["H", "2i", 0.3001, 0.5184, 0.7959], ["F", "2i", 0.2165, 0.2421, 0.3534], ["F", "2i", 0.2303, 0.7676, 0.4987], ["F", "2i", 0.2844, 0.2369, 0.7062], ["F", "2i", 0.3242, 0.6611, 0.889]]}}, "values": {"formation_energy_eV_per_atom": -1.712, "energy_above_hull_meV_per_atom": 31, "cohesive_energy_eV_per_atom": 3.09, "band_gap_eV": 0.27, "gap_is_direct": true, "least_direct_gap_eV": 0.27, "density_g_per_cm3": 3.3, "volume_Å3_per_atom": 14.5, "magnetic_order": "ferromagnetic", "kind_of_order_is_decided_in_this_method": false, "net_moment_μB_per_formula_unit": 1.0, "dimensions_of_bonding": 2, "is_polar": false, "nearest_neighbours_Å": {"H–F": 0.96, "Pd–F": 1.86, "Rb–F": 2.86}, "neighbours": {"Rb": "10 F (8 at 2.86 to 2.98 and 2 at 3.38 Å)", "Pd": "6 F (2 at 1.86, 2 at 1.87 and 2 at 1.91 Å) [PdF₆ octahedron]", "H": "1 F at 0.96 Å, facing 1 F at 1.55 Å (F–H···F 158°)", "F1": "1 Pd at 1.87 Å and 1 Rb at 2.86 Å", "F2": "1 Pd at 1.86 Å", "F3": "1 H at 1.55 Å (bonded to another atom), 1 Pd at 1.91 Å and 1 Rb at 2.98 Å", "F4": "1 H at 0.96 Å and 3 Rb (1 at 2.90, 1 at 2.97 and 1 at 3.38 Å, the nearest two 111° apart)"}, "shortest_distances_of_other_pairs_Å": {"Rb–Pd": 3.96}, "lowest_mixture_of_other_formulas": [{"formula": "RbPdF6", "space_group": "R-3", "share_of_atoms": 0.667, "formation_energy_eV_per_atom": -1.792, "structure_is_from": "our own calculations"}, {"formula": "HF", "space_group": "Cmc2_1", "share_of_atoms": 0.333, "formation_energy_eV_per_atom": -1.647, "structure_is_from": "our own calculations"}], "energy_above_that_mixture_meV_per_atom": 31}, "notes_on_the_results": {"notes": ["DFT reaches this structure both by itself and after a learned potential has taken the relaxation's first steps. No distortion of lower symmetry was looked for, except any that an order of spins or orbitals brings, so the crystal may be unstable against one.", "The strongest bonds, judged by their lengths, form layers, and the shortest contact between those is H–F at 1.55 Å. Between atoms other than H it is F–F at 2.46 Å.", "The magnetic order is undecided, since the lowest states are too close to rank with confidence.", "The band gap is direct, at the zone-boundary point k = (0.5, 0, −0.5). Both edges of the gap belong to the minority spin. The conduction bands are as low at a point near k = (0.36, 0.04, −0.14), to within 0.01 eV. Here k is in the reciprocal axes of the conventional cell.", "Without a U, the gap in r²SCAN of a compound with moments on an open d shell can be several times too narrow."]}, "run_times": {"relaxation_and_ground_state": ["The learned potential PET-MAD, first guess at the structure, which DFT may not use (12 atoms): 10 s on 4 vCPUs (AMD EPYC).", "r²SCAN single point, 3 runs (12 atoms): from 18 s (60 k-points, spin-polarised) to 20 s (120 k-points, light settings) on 4 vCPUs (Intel Xeon), summing to 58 s.", "r²SCAN single point, 16 runs (spin-polarised): from 4 s (12 atoms, 120 k-points, light settings) to 30 s (12 atoms, 256 k-points) on 16 vCPUs, summing to 3.2 min.", "r²SCAN relaxation, 4 runs (spin-polarised): from 8 s (12 atoms, 224 k-points, 2 steps) to 48 s (12 atoms, 120 k-points, 11 steps) on 16 vCPUs, summing to 2.0 min.", "r²SCAN single point with band energies, 2 runs (12 atoms, 224 k-points, spin-polarised): 9 s (bands at 69 k-points) and 28 s (bands at 382 k-points) on 16 vCPUs.", "Together these used 98 vCPU-minutes."]}}